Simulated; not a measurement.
{"formula": "K2ZnGeF6", "space_group": "R-3", "property": "spin–orbit splittings at the band edges", "method": {"name": "r²SCAN with spin–orbit coupling", "program": "dft", "known_error": "In our tests on 11 semiconductors with no atom heavier than tellurium, r²SCAN's split-off energies were typically 5% under the measured ones (in Carrier and Wei, arXiv:cond-mat/0403409), while its gaps are usually too narrow, and its spin splittings have had only one test against measurement (Sakano et al., arXiv:1205.3005)."}, "notes": ["The bands, and so the gap, were made self-consistent with spin–orbit coupling, with no atom moved.", "The crystal has an inversion, which with time reversal keeps every level twofold, so no band's spins are split.", "Coordinates of k are in the reciprocal axes of the conventional cell.", "The remaining notes are on the crystal's structure and ground state.", "The gap of a halide in r²SCAN is typically 25 to 35% too narrow, by our tests."], "values": {"r²SCAN_gap_without_the_coupling_eV": 3.84, "r²SCAN_gap_with_the_coupling_eV": 3.83, "valence_top_at": "zone-boundary point k = (0, 0.5, 1)", "conduction_bottom_at": "zone-boundary point k = (0, 0, 1.5)", "valence_spin_splitting_meV": 0, "valence_spin_splitting_coefficient_α_eV_Å": 0, "conduction_spin_splitting_meV": 0, "conduction_spin_splitting_coefficient_α_eV_Å": 0}, "structure": {"cell": {"a": 5.976, "c": 14.422}, "sites": [["K", "6c", 0, 0, 0.249], ["Zn", "3a", 0, 0, 0], ["Ge", "3b", 0, 0, 0.5], ["F", "18f", 0.0158, 0.465, 0.7471]], "relaxed_in": "r²SCAN", "starting_structure": "a calculated one from the Alexandria database"}, "ground_state": {"method": "r²SCAN", "program": "dft", "energy_above_hull_meV_per_atom": 151, "magnetic_order": "none"}, "notes_on_the_results": {"notes": ["Without the coupling, neither edge is a threefold level that lies clear of the other bands, so no split-off energy is given."]}, "run_times": {"this_property": ["r²SCAN+SOC single point with band energies (10 atoms, 4×4×4 k-mesh, with a search for the band edges over many further k-points): 9 s on 16 vCPUs (Intel Xeon)."]}}